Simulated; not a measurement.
{"formula": "Mn3N2", "space_group": "I4/mmm", "property": "dilute substitutional solute", "of": {"solute": "Au"}, "method": {"name": "r²SCAN supercell, relaxed in a fixed cell and corrected for its strain", "program": "dft", "known_error": "In pure non-magnetic metals, plain r²SCAN missed 22 measured heats of solution by 0.13 eV on average and up to 0.5, 32 changes of volume by 0.6 Å³ and up to 3.8, with transition metals' the worst, and 18 bindings with a vacancy by 0.07 eV and up to 0.2, and all three heats at saturation were 0.3 to 0.7 eV too high; no compound was checked; no magnet was checked in this functional."}, "notes": ["One atom of Au took the place of one of Mn or N in an antiferromagnetic supercell of 100 atoms that repeats every 9.4 Å, and the atoms were relaxed in the fixed cell. Each of three unlike sites was calculated.", "An element's sites are numbered in the order in which the structure lists them.", "The remaining notes are on the crystal's structure and ground state.", "r²SCAN can give a metal moments that are too large, or that the real one lacks, and can choose the wrong order.", "r²SCAN's large moments on Mn made several metals' volumes over 5% too large in our tests."], "structure": {"cell": {"a": 2.962, "c": 12.055}, "sites": [["Mn", "2a", 0, 0, 0], ["Mn", "4e", 0, 0, 0.3335], ["N", "4e", 0, 0, 0.1603]], "relaxed_in": "r²SCAN", "starting_structure": "a calculated one from the Materials Project"}, "values": {"replaces": "Mn", "site": ["Mn", "2a", 0, 0, 0], "heat_of_solution_from_its_element_eV": 1.53, "chemical_potential_of_the_replaced_atom_for_that_heat_from_its_element_eV": -0.29, "heat_of_solution_at_saturation_eV": 2.16, "change_of_volume_Å3_per_solute_atom": 5.3}, "ground_state": {"method": "r²SCAN", "program": "dft", "energy_above_hull_meV_per_atom": 0, "magnetic_order": "antiferromagnetic"}, "notes_on_the_results": {"notes": ["Its heat of solution on Mn1 is 1.53 eV, counted from fcc Au (space group Fm-3m). That is for the growth of the host that favours the solute most, with a chemical potential, counted from the element at 0 K, of −0.29 eV for Mn, in equilibrium with N₂ gas at 1000 K and 1 bar. The heat would be 2.65 eV on Mn2 and 4.48 eV on N, in the growth that favours each. So those differences needn't be site preferences. The Au prefers the site of Mn1 to that of N by 3.32 eV where the host is grown poorest in Mn, and the site of Mn1 to that of N by 2.69 eV where it is poorest in N. At saturation the heat on Mn1 is 2.16 eV, with chemical potentials, counted from the elements at 0 K, of −0.62 eV for Au and −0.29 eV for Mn, in equilibrium with N₂ gas at 1000 K and 1 bar and solid Mn₃AuN from the Materials Project. The higher the heat at saturation, the less dissolves.", "With the Au on Mn1, relaxing moves the nearest atoms: 2 N by 0.13 Å outwards. The Au stays on the site, and as nearest neighbours has 2 N at 2.06 Å. By the cell's stress and the host's bulk modulus, each atom of Au would swell the crystal by 5.3 Å³, or 50% of a mean atom's volume. The Au itself has next to no moment. The cell has a net moment of 3.66 μB.", "On Mn2 the Au would change the volume by +6.6 Å³, ends 1.12 Å off the site, has a moment of 0.10 μB, and has 4 N at 2.50 Å and 5 Mn at 2.52 to 2.85 Å. On N it would change the volume by +22.1 Å³, has next to no moment, and has 6 Mn at 2.29 to 2.60 Å.", "No site between the atoms was calculated. Each cell was relaxed again after the Au had been pushed 0.3 Å off its place, so that no symmetry could hold it. That gained no more than 0.02 eV. A lower form may still have been missed. Zero-point motion and the entropy of vibrations are left out."]}, "run_times": {"this_property": ["Choice of a supercell: 2 s on 16 vCPUs (AMD EPYC).", "r²SCAN single point (10 atoms, 1,440 k-points, spin-polarised): 95 s on 16 vCPUs (AMD EPYC).", "r²SCAN single point, 2 runs (10 atoms, 1,440 k-points, spin-polarised): 5 s each on one H100 GPU.", "r²SCAN single point (100 atoms, 144 k-points, spin-polarised): 8.4 min on 16 vCPUs (AMD EPYC).", "r²SCAN single point, 2 runs (100 atoms, 144 k-points, spin-polarised): 11 to 14 min each on 32 vCPUs (Intel Xeon).", "r²SCAN relaxation in a fixed cell, 9 runs (100 atoms, 18 k-points, spin-polarised): from 2.0 min (4 steps) to 8.1 min (9 steps) on 16 vCPUs (AMD EPYC), summing to 43 min.", "Together these used 28 vCPU-hours and 10 s of an H100.", "Its runs, timed or not, include those on the perfect crystal, but not any shared ones behind its elements' energies and its competing phases."]}}